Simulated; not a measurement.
{"formula": "Ba4CaMn2MoO12", "space_group": "R3m", "property": "refractive index and optical absorption", "method": {"name": "r²SCAN+U by independent particles, moved to HSE06's gap, without excitons, local fields, phonons or spin–orbit coupling", "program": "dft", "known_error": "We have no test on magnets, and in our tests on 54 other crystals with direct gaps over 1.2 eV, it missed the refractive index measured below the gap by 3% on average."}, "notes": ["In a magnet one shift for all transitions is crude, and those within an ion's own shell, which colour many such crystals, are missing. Its magnetic order, with its orbitals, has less symmetry than the given structure, and so adds to any difference between polarisations. Domains, or warmth, would average that part out.", "The onsets share the error of HSE06's gap. In our tests on 44 magnetic insulators of 3d metals, HSE06 missed the measured gap, mostly an edge of absorption, by 0.7 eV on average, and was usually too wide.", "The remaining notes are on the crystal's structure and ground state.", "In our tests on oxides, the gap in r²SCAN with a U missed measured ones by 0.5 eV on average, and was about as often too wide as too narrow.", "r²SCAN+U can choose the wrong magnetic order, or give one to a crystal that really has none."], "caution": "Some of these results are doubtful; see the notes after them.", "values": {"refractive_index_at_long_wavelengths": 2.13, "electronic_permittivity": 4.53, "refractive_index_at_589_nm": 2.21, "refractive_index_at_589_nm_by_polarisation": {"across c": 2.18, "along c": 2.26}, "birefringence_at_long_wavelengths": 0.068, "birefringence_at_589_nm": 0.089, "abbe_number": 19, "onset_of_direct_absorption_at_1_per_μm_eV": 3.45, "onset_above_band_gap_eV": 0.11, "onset_of_direct_absorption_at_10_per_μm_eV": 3.91, "direct_absorption_at_589_nm_per_μm": 0, "efficiency_of_an_ideal_solar_cell_0.5_μm_thick_by_direct_absorption_percent": 1.4}, "structure": {"cell": {"a": 5.85, "c": 29.124}, "sites": [["Ba", "3a", 0, 0, 0], ["Ba", "3a", 0, 0, 0.1431], ["Ba", "3a", 0, 0, 0.4052], ["Ba", "3a", 0, 0, 0.5727], ["Ca", "3a", 0, 0, 0.2801], ["Mn", "3a", 0, 0, 0.6873], ["Mn", "3a", 0, 0, 0.7736], ["Mo", "3a", 0, 0, 0.8651], ["O", "9b", 0.1469, 0.8531, 0.7344], ["O", "9b", 0.1581, 0.8419, 0.8947], ["O", "9b", 0.182, 0.818, 0.32], ["O", "9b", 0.1882, 0.8118, 0.4832]], "relaxed_in": "r²SCAN+U (U = 1.7 eV on Mn and 2.7 eV on Mo)", "starting_structure": "a calculated one from the Materials Project"}, "ground_state": {"method": "r²SCAN+U", "program": "dft", "energy_above_hull_meV_per_atom": 11, "magnetic_order": "antiferromagnetic"}, "notes_on_the_results": {"notes": ["Every transition is moved up by 0.97 eV, which makes the least direct gap 3.34 eV, as in HSE06. That is also its band gap.", "The transition across r²SCAN+U's least direct gap is forbidden or nearly so: its Kane energy 2|p|²/m is under 0.01 eV. The first transition at that point whose mean Kane energy is 1 eV or more lies 2.00 eV higher.", "Some polarisation reaches 1 per μm at 3.42 eV, and at 3.54 eV all of them do, a spread of 0.12 eV. By axis, it is first reached at 3.54 eV across c and 3.42 eV along c.", "Up to 10 eV, the mean ε₂, smoothed, has peaks of 4.8 at 5.4 eV, 5.0 at 6.1 eV and 5.4 at 8.6 eV.", "The order of its spins splits polarisations that the given structure makes alike, so the spread of the onsets is unsure, and the birefringence may owe something to that order."]}, "run_times": {"this_property": ["HSE06 single point with band energies (40 atoms, 12 k-points, bands at 4 k-points, spin-polarised): 1.8 min on 32 vCPUs (AMD EPYC).", "r²SCAN+U single point with independent-particle optics, 2 runs (40 atoms, 100 k-points, spin-polarised): 4.5 min (1 k-point for the optics, 137 empty bands) and 47 min (202 empty bands) on 16 vCPUs (AMD EPYC).", "Together these used 15 vCPU-hours."]}}